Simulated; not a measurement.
{"formula": "SrCa2PuTe4", "space_group": "P2/m", "property": "relaxed structure and formation energy", "method": {"name": "r²SCAN+rVV10", "program": "dft", "known_error": "On compounds of Pa to Cm in our tests, with or without rVV10, it missed over 50 measured formation enthalpies by 0.07 to 0.08 eV per atom and 147 volumes by 2.2% on average."}, "notes": ["A learned potential took the relaxation's first steps, and DFT finished it. No distortion of lower symmetry was looked for, except any that an order of spins or orbitals brings, so the crystal may be unstable against one.", "The values with spin–orbit coupling rest on a further run, with no atom moved and the spins started along c. All the others leave it out. With Pa to Cm we haven't tested the coupling's effect on the formation energy against measurement, and it can differ much between functionals and between programs.", "The hull is built from a list of measured and predicted phases of these elements, in the same method. Most of those were relaxed by a learned potential and then loosely by DFT, which in a few left the potential's cell as it was.", "In our tests the cohesive energies of Th to Cm missed by up to 1 eV per atom.", "The density takes Pu's mass number as 244.", "The states at the Fermi level are averaged over about 0.1 eV.", "A label such as Ca1 counts that element's sites, in the structure's order.", "Our list of phases has no other structure of this formula, so none was compared.", "A partly filled 5f shell has several states in r²SCAN, and a calculation can end in one that is up to 0.1 eV per atom above the lowest, with another gap and another ranking of the magnetic orders. In our tests, r²SCAN's volumes for metals with moments on plutonium ran from 6% too small to 10% too large.", "The moments on plutonium are the spins alone, without the orbital moment, which opposes the spin and is usually as large or larger. The real moments on plutonium, and their order, may be quite different, and in many such metals they vanish. With five 5f electrons plutonium's real moment is about 1 μB at most, and with six it is zero, so a larger spin here doesn't mean a larger real moment.", "Plutonium has no stable isotope, so this crystal is radioactive.", "r²SCAN+rVV10 can give a metal moments that are too large, or that the real one lacks, and can choose the wrong order."], "caution": "Some of these results are doubtful; see the notes after them.", "structure": {"cell": {"a": 7.883, "b": 4.527, "c": 7.898, "beta": 109.44}, "sites": [["Sr", "1a", 0, 0, 0], ["Ca", "1e", 0.5, 0.5, 0], ["Ca", "1g", 0.5, 0, 0.5], ["Pu", "1f", 0, 0.5, 0.5], ["Te", "2m", 0.2559, 0, 0.7475], ["Te", "2n", 0.2603, 0.5, 0.2573]], "relaxed_in": "r²SCAN+rVV10", "before_relaxation": {"source": "a calculated one from the Alexandria database", "space_group": "P2/m", "cell": {"a": 7.911, "b": 4.56, "c": 7.932, "beta": 109.56}, "sites": [["Sr", "1a", 0, 0, 0], ["Ca", "1e", 0.5, 0.5, 0], ["Ca", "1g", 0.5, 0, 0.5], ["Pu", "1f", 0, 0.5, 0.5], ["Te", "2m", 0.2535, 0, 0.7449], ["Te", "2n", 0.2592, 0.5, 0.2587]]}}, "values": {"formation_energy_eV_per_atom": -1.803, "energy_above_hull_meV_per_atom": 32, "cohesive_energy_eV_per_atom": 4.31, "band_gap_eV": 0.0, "states_at_fermi_level_per_eV_per_atom": 0.26, "unenhanced_sommerfeld_coefficient_mJ_per_K2_per_mol_of_atoms": 0.62, "density_g_per_cm3": 5.76, "volume_Å3_per_atom": 33.23, "magnetic_order": "ferromagnetic", "kind_of_order_is_decided_in_this_method": false, "net_moment_μB_per_formula_unit": 5.94, "formation_energy_with_spin_orbit_eV_per_atom": -1.766, "band_gap_with_spin_orbit_eV": 0.0, "states_at_fermi_level_with_spin_orbit_per_eV_per_atom": 0.48, "dimensions_of_bonding": 3, "is_polar": false, "nearest_neighbours_Å": {"Ca–Te": 3.16, "Pu–Te": 3.22, "Sr–Te": 3.27}, "neighbours": {"Sr": "6 Te at 3.27 Å [SrTe₆ octahedron]", "Ca1": "6 Te at 3.20 Å [CaTe₆ octahedron]", "Ca2": "6 Te (4 at 3.16 and 2 at 3.17 Å) [CaTe₆ octahedron]", "Pu": "6 Te (4 at 3.22 and 2 at 3.24 Å) [PuTe₆ octahedron]", "Te1": "3 Ca (1 at 3.17 and 2 at 3.20 Å), 2 Pu at 3.22 Å and 1 Sr at 3.27 Å", "Te2": "3 Ca (2 at 3.16 and 1 at 3.20 Å), 1 Pu at 3.24 Å and 2 Sr at 3.27 Å"}, "lowest_mixture_of_other_formulas": [{"formula": "CaTe", "space_group": "Fm-3m", "share_of_atoms": 0.5, "formation_energy_eV_per_atom": -1.927, "structure_is_from": "the Materials Project"}, {"formula": "PuTe", "space_group": "Fm-3m", "share_of_atoms": 0.25, "formation_energy_eV_per_atom": -1.446, "structure_is_from": "the Materials Project"}, {"formula": "SrTe", "space_group": "Fm-3m", "share_of_atoms": 0.25, "formation_energy_eV_per_atom": -2.04, "structure_is_from": "the Materials Project"}], "energy_above_that_mixture_meV_per_atom": 32}, "notes_on_the_results": {"notes": ["Through its 6 Te, Sr shares edges with 2 Sr, 6 Ca and 4 Pu, and corners with 6 Ca. Through its 6 Te, Ca1 shares edges with 4 Sr, 6 Ca and 2 Pu, and corners with 6 Pu. Through its 6 Te, Ca2 shares edges with 2 Sr, 6 Ca and 4 Pu, and corners with 6 Sr. Through its 6 Te, Pu shares edges with 4 Sr, 6 Ca and 2 Pu, and corners with 6 Ca.", "The formation energy is relative to fcc Sr (ferromagnetic in r²SCAN+rVV10, unlike the real metal; the moments lower that metal by about 8 meV per Sr atom), fcc Ca, distorted δ-Pu (not its usual form, antiferromagnetic in r²SCAN+rVV10, unlike the real metal) and trigonal Te.", "The magnetic order is undecided, since the lowest states are too close to rank with confidence.", "It has no gap, as the valence and conduction bands overlap, by at least 0.51 eV. DFT can miss strong correlation in the 5f bands of plutonium, so the real states at the Fermi level may be quite different.", "With spin–orbit coupling it has no gap, as the valence and conduction bands, of both spins together, overlap by at least 0.35 eV. Without it there is none, as they overlap by at least 0.51 eV. The two overlaps come from different k-points, so a change in them needn't all be the coupling's."]}, "run_times": {"relaxation_and_ground_state": ["The learned potential PET-OMat, first guess at the structure, which DFT may not use (8 atoms): 8 s on 4 vCPUs (Intel Xeon).", "r²SCAN+rVV10 single point (8 atoms, 32 k-points, spin-polarised): 2.7 min on 4 vCPUs (Intel Xeon).", "r²SCAN+rVV10 single point, 16 runs (spin-polarised): from 18 s (8 atoms, 128 k-points, light settings) to 2.6 min (8 atoms, 432 k-points) on 16 vCPUs, summing to 17 min.", "r²SCAN+rVV10 single point (32 atoms, 108 k-points, spin-polarised): 5.1 min on 32 vCPUs (Intel Xeon).", "r²SCAN+rVV10 relaxation (8 atoms, 128 k-points, spin-polarised, 5 steps): 2.9 min on 16 vCPUs (Intel Xeon).", "r²SCAN+rVV10 single point with band energies, 4 runs (8 atoms, 432 k-points, spin-polarised): from 61 s (bands at 5 k-points) to 3.4 min (bands at 27 k-points) on 16 vCPUs, summing to 7.4 min.", "r²SCAN+rVV10 single point with density of states (8 atoms, 80 k-points, 640-point k-mesh for the density of states, spin-polarised): 50 s on 16 vCPUs (Intel Xeon).", "r²SCAN+rVV10+SOC single point with density of states (8 atoms, 80 k-points, 640-point k-mesh for the density of states): 5.9 min on 16 vCPUs (Intel Xeon).", "r²SCAN+rVV10+SOC single point with band energies (8 atoms, 80 k-points, bands at 19 k-points): 4.8 min on 16 vCPUs (Intel Xeon).", "Together these used 13 vCPU-hours."]}}